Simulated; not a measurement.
{"formula": "CrSe2", "space_group": "P-3m1", "property": "plasma frequency and Fermi velocity", "method": {"name": "r²SCAN+rVV10", "program": "The DFT code and BoltzTraP2 26.3.1", "known_error": "In our tests on 28 metals, its plasma frequencies missed the measured ones by 13% in the median and were mostly too high, most of all in the magnets Fe and FeSn, at 1.7 and 2.6 times the measured."}, "notes": ["BoltzTraP2 interpolated the bands from 907 irreducible k-points. The sums over the Fermi surface are at 300 K, without spin–orbit coupling. The plasma frequency is Drude's, unscreened. All electrons are taken to have one mean free path λ, which isn't calculated. Correlations that make electrons heavier are left out.", "These are the figures of the magnetic order that is given, and can change much with that order.", "The remaining notes are on the crystal's structure and ground state.", "Without a U, r²SCAN+rVV10 can turn an insulating sulfide or selenide with moments into a metal, as r²SCAN did GaV₄S₈ in our tests, though most such metals had no gap in HSE06 either.", "r²SCAN+rVV10 can give a metal moments that are too large, or that the real one lacks, and can choose the wrong order.", "r²SCAN's large moments on Cr made several metals' volumes over 5% too large in our tests."], "caution": "The crystal's structure or ground state is in some doubt; see the notes after the results.", "values": {"plasma_frequency_eV": 3.96, "rms_fermi_velocity_1e5_m_per_s": 4.97, "resistivity_times_mean_free_path_1e-16_ohm_m2": 16.2, "lowest_plasma_frequency_eV": 3.24, "highest_plasma_frequency_eV": 4.28, "resistivity_times_mean_free_path_along_best_axis_1e-16_ohm_m2": 13.8, "resistivity_times_mean_free_path_along_worst_axis_1e-16_ohm_m2": 24.5, "spin_polarisation_of_current_percent": 35}, "structure": {"cell": {"a": 3.515, "c": 5.678}, "sites": [["Cr", "1a", 0, 0, 0], ["Se", "2d", "1/3", "2/3", 0.2527]], "relaxed_in": "r²SCAN+rVV10", "starting_structure": "a calculated one from the Open Quantum Materials Database"}, "ground_state": {"method": "r²SCAN+rVV10", "program": "dft", "energy_above_hull_meV_per_atom": 43, "magnetic_order": "ferromagnetic"}, "notes_on_the_results": {"notes": ["The plasma frequency is 4.28 eV in the ab plane and 3.24 along c, with a root mean square of 3.96.", "The resistivity times λ is 13.8 × 10⁻¹⁶ Ω m² in the ab plane and 24.5 along c, with a harmonic mean of 16.2.", "The mean plasma frequency is 3.25 eV for the majority spin and 2.26 eV for the minority spin, which add in squares. In these sums the two spins have 0.38 and 0.12 states per eV and atom, with root-mean-square velocities of 4.67 and 5.83 × 10⁵ m/s. With one relaxation time, the current's spin polarisation is 35%, in favour of the majority spin.", "The remaining notes are on the crystal's structure and ground state.", "The crystal's relaxation moved far from the starting structure.", "The crystal's relaxation began in space group C2/m with 3 atoms in the primitive cell, and ended within 0.03 Å of the higher symmetry of space group P-3m1."]}, "run_times": {"this_property": ["r²SCAN+rVV10 single point with band energies, 3 runs (3 atoms, 3,840 k-points, spin-polarised): from 26 s (bands at 907 k-points) to 31 s (bands at 320 k-points) on 16 vCPUs (Intel Xeon), summing to 88 s.", "BoltzTraP2, band interpolation and Boltzmann transport, 2 runs (3 atoms, 6 bands): 5 s (322 irreducible k-points) and 5 s (907 irreducible k-points) on 4 vCPUs (AMD EPYC).", "Together these used 24 vCPU-minutes."]}}